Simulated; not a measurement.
{"formula": "TaW5Mo2", "space_group": "Pbam", "property": "relaxed structure and formation energy", "method": {"name": "r²SCAN", "program": "dft", "known_error": "On alloys and other crystals with few anions or none in our tests, it missed measured formation enthalpies by 0.05 eV per atom and volumes by 1.5% on average. Its competing phases and elements may have used any of our builds. Put on one zero, their energies agreed within 0.13 meV per atom in nine of ten, but about one magnetic run in fifty ended in another state."}, "notes": ["A learned potential took the relaxation's first steps, and DFT finished it. No distortion of lower symmetry was looked for, except any that an order of spins or orbitals brings, so the crystal may be unstable against one.", "The values with spin–orbit coupling rest on a further run, with no atom moved. All the others leave it out.", "The hull is built from a list of measured and predicted phases of these elements, in the same method. Most of those were relaxed by a learned potential and then loosely by DFT, which in a few left the potential's cell as it was.", "In our tests the cohesive energies of 22 transition metals missed by 0.4 eV per atom on average, and a compound carries its elements' errors in proportion.", "The states at the Fermi level are averaged over about 0.1 eV.", "A label such as W1 counts that element's sites, in the structure's order.", "The formation energy is relative to bcc Ta, bcc W and bcc Mo.", "Our list of phases has no other structure of this formula, so none was compared."], "values": {"formation_energy_eV_per_atom": -0.068, "energy_above_hull_meV_per_atom": 6, "cohesive_energy_eV_per_atom": 7.45, "band_gap_eV": 0.0, "states_at_fermi_level_per_eV_per_atom": 0.39, "unenhanced_sommerfeld_coefficient_mJ_per_K2_per_mol_of_atoms": 0.92, "density_g_per_cm3": 16.71, "volume_Å3_per_atom": 16.05, "magnetic_order": "none", "formation_energy_with_spin_orbit_eV_per_atom": -0.065, "band_gap_with_spin_orbit_eV": 0.0, "states_at_fermi_level_with_spin_orbit_per_eV_per_atom": 0.38, "dimensions_of_bonding": 3, "is_polar": false, "nearest_neighbours_Å": {"W–Mo": 2.73, "W–W": 2.73, "Ta–Mo": 2.76}, "neighbours": {"Ta": "4 Mo at 2.76 Å, 8 W (4 at 2.78 and 4 at 3.18 Å) and 2 Ta at 3.18 Å", "W1": "8 W (4 at 2.75 and 4 at 3.18 Å), 4 Mo at 2.75 Å and 2 Ta at 3.18 Å", "W2": "9 W (2 at 2.73, 2 at 2.75 and 5 at 3.18 Å), 4 Mo (2 at 2.73 and 2 at 2.76 Å) and 1 Ta at 3.18 Å", "W3": "8 W (2 at 2.73, 4 at 2.75 and 2 at 3.18 Å), 2 Ta at 2.78 Å and 4 Mo (1 at 3.14, 1 at 3.15 and 2 at 3.21 Å)", "Mo": "10 W (6 at 2.73 to 2.76 and 4 at 3.14 to 3.21 Å), 2 Ta at 2.76 Å and 2 Mo at 3.18 Å"}, "lowest_mixture_of_other_formulas": [{"formula": "Ta2W3Mo4", "space_group": "P-3m1", "share_of_atoms": 0.562, "formation_energy_eV_per_atom": -0.131, "structure_is_from": "Alexandria"}, {"formula": "W", "share_of_atoms": 0.438}], "energy_above_that_mixture_meV_per_atom": 6}, "structure": {"cell": {"a": 6.355, "b": 12.72, "c": 3.177}, "sites": [["Ta", "2a", 0, 0, 0], ["W", "2c", 0, 0.5, 0], ["W", "4g", 0.0018, 0.2504, 0], ["W", "4h", 0.2461, 0.6264, 0.5], ["Mo", "4h", 0.2488, 0.374, 0.5]], "relaxed_in": "r²SCAN", "before_relaxation": {"source": "a calculated one from the Alexandria database", "space_group": "Pbam", "cell": {"a": 6.392, "b": 12.785, "c": 3.19}, "sites": [["Ta", "2a", 0, 0, 0], ["W", "2c", 0, 0.5, 0], ["W", "4g", 0.0021, 0.2503, 0], ["W", "4h", 0.2462, 0.6263, 0.5], ["Mo", "4h", 0.2491, 0.3741, 0.5]]}}, "notes_on_the_results": {"notes": ["The relaxed crystal is itself among the listed phases, one from Alexandria.", "No lower state came from starting with parallel spins."]}, "run_times": {"relaxation_and_ground_state": ["The learned potential PET-MAD, first guess at the structure, which DFT may not use (16 atoms): 15 s on 4 vCPUs (AMD EPYC).", "r²SCAN single point, 2 runs (16 atoms): 16 s (128 k-points, light settings) and 19 s (36 k-points, spin-polarised) on 4 vCPUs (AMD EPYC).", "r²SCAN single point, 3 runs (16 atoms): from 13 s to 15 s (both of those: 128 k-points, spin-polarised, light settings) on 16 vCPUs (AMD EPYC), summing to 41 s.", "r²SCAN relaxation, 2 runs (16 atoms, 5 steps): 16 s (144 k-points) and 43 s (360 k-points) on 16 vCPUs.", "r²SCAN single point with band energies (16 atoms, 180 k-points, bands at 187 k-points): 15 s on 16 vCPUs (AMD EPYC).", "r²SCAN single point with density of states (16 atoms, 135 k-points, 1,080-point k-mesh for the density of states): 14 s on 16 vCPUs (AMD EPYC).", "r²SCAN+SOC single point with density of states (16 atoms, 135 k-points, 1,080-point k-mesh for the density of states): 63 s on 16 vCPUs (AMD EPYC).", "Together these used 55 vCPU-minutes."]}}